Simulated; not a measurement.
{"formula": "Al2VCl8", "space_group": "C2/c", "property": "band gap", "method": {"name": "HSE06, without phonons or spin–orbit coupling", "program": "dft", "known_error": "In our tests on 44 magnetic insulators of 3d metals, HSE06 missed the measured gap, mostly an edge of absorption, by 0.7 eV on average, and was usually too wide."}, "notes": ["Excitations within a partly filled d shell can absorb light far below this gap.", "Coordinates of k are in the reciprocal axes of the conventional cell.", "The remaining notes are on the crystal's structure and ground state.", "r²SCAN+U+rVV10 can choose the wrong magnetic order, or give one to a crystal that really has none."], "caution": "The crystal's structure or ground state is in some doubt; see the notes after the results.", "structure": {"cell": {"a": 16.888, "b": 7.51, "c": 11.634, "beta": 131.62}, "sites": [["Al", "8f", 0.0897, 0.2549, 0.0351], ["V", "4e", 0, 1.0091, 0.25], ["Cl", "8f", 0.0703, 0.2282, 0.6873], ["Cl", "8f", 0.0884, 0.251, 0.2203], ["Cl", "8f", 0.1598, 0.015, 0.03], ["Cl", "8f", 0.164, 0.4888, 0.0511]], "relaxed_in": "r²SCAN+U+rVV10 (U = 1 eV on V)", "starting_structure": "a calculated one from the Materials Project"}, "values": {"band_gap_eV": 4.62, "gap_type": "direct", "valence_top_at": "zone-boundary point k = (0.5, 0.5, 0)", "conduction_bottom_at": "zone-boundary point k = (0.5, 0.5, 0)", "least_direct_gap_eV": 4.62, "sizes_of_the_largest_moments_within_atomic_spheres_μB": {"V": 2.51}}, "ground_state": {"method": "r²SCAN+U+rVV10", "program": "dft", "energy_above_hull_meV_per_atom": 24, "band_gap_eV": 3.49, "magnetic_order": "antiferromagnetic", "kind_of_order_is_decided_in_this_method": false}, "notes_on_the_results": {"notes": ["The valence bands are as high at the zone-boundary point k = (0.5, 0.5, −0.5), to within 0.01 eV.", "The remaining notes are on the crystal's structure and ground state.", "The magnetic order is undecided, since the lowest states are too close to rank with confidence.", "The gap depends on the order: in r²SCAN+U+rVV10 and on the same k-points, another state, with a net moment of 3.0 μB per formula unit, has a gap that is 0.07 eV narrower."]}, "run_times": {"this_property": ["HSE06 single point with band energies (22 atoms, 16 k-points, bands at 3 k-points, spin-polarised): 94 s on 16 vCPUs (AMD EPYC)."]}}